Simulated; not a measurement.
{"formula": "Ta7(P2O7)8", "space_group": "P-1", "property": "band gap", "method": {"name": "HSE06, without phonons or spin–orbit coupling", "program": "dft", "known_error": "In our one test on a magnet of a 4d or 5d metal HSE06's gap was about 2 eV wider than the measured one, and in 44 magnetic insulators of 3d metals it missed by 0.7 eV on average."}, "notes": ["The least direct gap is taken within one spin.", "HSE06's band edges were sought on its k-mesh, at points where the ground state's bands lie at or near their edges, and where its own levels pointed to a narrower gap. So a place that symmetry doesn't fix is usually taken from those bands, and is only rough.", "HSE06 with spin–orbit coupling isn't set up here for magnets.", "Spin–orbit coupling, which is left out, may change this gap.", "An atomic sphere holds only a third to three quarters of a 4d or 5d ion's spin.", "Coordinates of k are in the reciprocal axes of the conventional cell.", "The remaining notes are on the crystal's structure and ground state.", "Without a U, r²SCAN can turn an insulating oxide or halide with moments into a metal.", "The magnetic orders were compared without spin–orbit coupling, which is strong on Ta, and can change which is lowest.", "r²SCAN can give a metal moments that are too large, or that the real one lacks, and can choose the wrong order."], "caution": "Some of these results are doubtful; see the notes after them.", "structure": {"cell": {"a": 11.52, "b": 11.543, "c": 11.583, "alpha": 60.27, "beta": 60.41, "gamma": 60.35}, "sites": [["Ta", "1a", 0, 0, 0], ["Ta", "1b", 0, 0, 0.5], ["Ta", "1c", 0, 0.5, 0], ["Ta", "1d", 0.5, 0, 0], ["Ta", "1e", 0.5, 0.5, 0], ["Ta", "1f", 0.5, 0, 0.5], ["Ta", "1g", 0, 0.5, 0.5], ["P", "2i", 0.0886, 0.2924, 0.8149], ["P", "2i", 0.1875, 0.92, 0.7021], ["P", "2i", 0.2005, 0.7114, 0.3778], ["P", "2i", 0.2046, 0.1974, 0.1936], ["P", "2i", 0.2968, 0.6085, 0.8033], ["P", "2i", 0.3004, 0.817, 0.0649], ["P", "2i", 0.3105, 0.3039, 0.3026], ["P", "2i", 0.3997, 0.1943, 0.7013], ["O", "2i", 0.0021, 0.8017, 0.0725], ["O", "2i", 0.046, 0.3784, 0.6851], ["O", "2i", 0.0706, 0.005, 0.7978], ["O", "2i", 0.0821, 0.3856, 0.8782], ["O", "2i", 0.0973, 0.8382, 0.4345], ["O", "2i", 0.1036, 0.3388, 0.1327], ["O", "2i", 0.1158, 0.6095, 0.4449], ["O", "2i", 0.1301, 0.105, 0.3291], ["O", "2i", 0.1321, 0.9139, 0.6115], ["O", "2i", 0.1578, 0.5699, 0.8946], ["O", "2i", 0.1666, 0.359, 0.3985], ["O", "2i", 0.1947, 0.7811, 0.2171], ["O", "2i", 0.2091, 0.9286, 0.9739], ["O", "2i", 0.2412, 0.1825, 0.7842], ["O", "2i", 0.2448, 0.7681, 0.8036], ["O", "2i", 0.305, 0.2274, 0.2243], ["O", "2i", 0.306, 0.1229, 0.0862], ["O", "2i", 0.3097, 0.9801, 0.6107], ["O", "2i", 0.3451, 0.6549, 0.3747], ["O", "2i", 0.3654, 0.6012, 0.6627], ["O", "2i", 0.3707, 0.42, 0.1861], ["O", "2i", 0.3824, 0.6858, 0.0203], ["O", "2i", 0.3832, 0.5259, 0.9066], ["O", "2i", 0.3937, 0.3397, 0.6216], ["O", "2i", 0.4074, 0.867, 0.0507], ["O", "2i", 0.4166, 0.1909, 0.3778], ["O", "2i", 0.4645, 0.1072, 0.8225], ["O", "2i", 0.471, 0.0877, 0.6213]], "relaxed_in": "r²SCAN", "starting_structure": "a calculated one from the Materials Project"}, "values": {"band_gap_eV": 0.13, "gap_type": "indirect", "valence_top_at": "zone-boundary point k = (0.5, 0.5, 0)", "conduction_bottom_at": "zone-boundary point k = (0.5, 0, 0)", "least_direct_gap_eV": 0.16, "least_direct_gap_at": "near k = (0.37, 0.17, −0.19)", "band_gap_with_spin_orbit_eV": null, "sizes_of_the_largest_moments_within_atomic_spheres_μB": {"Ta": 0.41}}, "ground_state": {"method": "r²SCAN", "program": "dft", "energy_above_hull_meV_per_atom": 43, "band_gap_eV": 0.0, "band_gap_with_spin_orbit_eV": 0.0, "magnetic_order": "ferromagnetic", "kind_of_order_is_decided_in_this_method": false}, "notes_on_the_results": {"notes": ["Both edges belong to the majority spin.", "HSE06 can hold up moments and open a false gap in a compound of a 4d or 5d metal that is really a metal, as many ruthenates and molybdates are.", "The remaining notes are on the crystal's structure and ground state.", "The crystal's relaxation began in space group R-3 with 79 atoms in the primitive cell, and didn't keep that symmetry.", "The magnetic order is undecided, since the lowest states are too close to rank with confidence.", "The ground state's Fermi level lies about 0.3 eV above a gap of about 2.9 eV, with 3 electrons between them for every 79 atoms. A functional without exact exchange, or a high symmetry, can spread out a carrier that the real crystal traps."]}, "run_times": {"this_property": ["HSE06 single point with band energies, 5 runs (79 atoms, 4 k-points, spin-polarised): from 1.7 min (bands at 6 k-points) to 3.5 min (bands at 15 k-points) on 32 vCPUs (AMD EPYC), summing to 13 min.", "PBEsol+U single point (79 atoms, 4 k-points, spin-polarised): 23 s on 4 vCPUs (AMD EPYC 9R45).", "PBEsol+U single point (79 atoms, 4 k-points, spin-polarised): 12 s on 16 vCPUs (AMD EPYC).", "PBEsol+U search for the lowest filling of the orbitals (79 atoms, 4 k-points, spin-polarised, light settings): 6.7 min on 16 vCPUs (AMD EPYC).", "Together these used 8.7 vCPU-hours."]}}